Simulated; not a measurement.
{"formula": "YNi2Ge", "space_group": "Pnma", "property": "orbital make-up of the electronic states", "method": {"name": "r²SCAN, with Löwdin's projections of the states", "program": "our DFT code", "known_error": "In our tests on 61 crystals, our DFT code and VASP agreed within 0.05 eV on a centre and 1 point on a share nine times in ten, but another choice of orbitals often changes a share by 10 to 60% of itself, and typically moves a centre by 0.1 eV, or by 0.3 for an early metal's d and 0.7 for a metal's p."}, "notes": ["Our DFT code projects the states on free atoms' orbitals, made orthogonal by Löwdin's method, and our own script averages over energy, so counts and shares are approximate.", "A shell's centre is the mean energy of the middle 80% of its filled states, over all its element's atoms, and its marks are the means around their 10% and 90% points. Its count includes its share of the bonds, so a formally empty shell has one too.", "Energies are from the Fermi level, and states are counted down to −12 eV, or −17 for Y 4d, Ge 4s and Ge 4p. A shell may have gaps between its marks, so its centre is a mean and needn't be a level. Weight in a distant band can pull a mark far out, and the centre too.", "Densities of states are of both spins, and are converged to about 5%, except beside narrow peaks and in dips. Those at the Fermi level are averaged over about 0.1 eV, so beside a steep edge they take in its tail.", "The rest of the states lies in shells that aren't named, such as most elements' outer s, or in no orbital, as between the atoms. Most metals' empty p shells aren't projected on, so their neighbours' counts and shares take in part of that weight.", "The d shell of Y is wide enough to take in part of the neighbours' states, so its weight in the filled states and at the Fermi level can be too high."], "values": {"filled_shells": {"Y 4d": {"electrons_per_atom": 2.2, "centre_eV": -2.65, "lower_mark_eV": -6.9, "upper_mark_eV": -0.6}, "Ni 3d": {"electrons_per_atom": 8.9, "centre_eV": -1.97, "lower_mark_eV": -3.3, "upper_mark_eV": -1.0}, "Ge 4s": {"electrons_per_atom": 1.4, "centre_eV": -9.62, "lower_mark_eV": -10.6, "upper_mark_eV": -5.8}, "Ge 4p": {"electrons_per_atom": 3.2, "centre_eV": -3.7, "lower_mark_eV": -5.6, "upper_mark_eV": -1.0}}, "states_at_the_fermi_level_per_eV_per_atom": 0.44, "mean_states_per_eV_per_atom_in_ranges_from_the_fermi_level": {"−1.5 to 0 eV": 1.15, "−0.3 to 0 eV": 0.4, "0 to 0.3 eV": 0.44, "0 to 1.5 eV": 0.46}, "shares_at_the_fermi_level_percent": {"Ni 3d": 43, "Y 4d": 28, "Ge 4p": 16, "Ge 4s": 1, "the rest": 13}, "states_at_the_fermi_level_per_eV_per_atom_of_its_element": {"Y 4d": 0.48, "Ni 3d": 0.37, "Ge 4s": 0.015, "Ge 4p": 0.29}}, "structure": {"cell": {"a": 7.124, "b": 6.433, "c": 5.483}, "sites": [["Y", "4c", 0.0319, 0.25, 0.1547], ["Ni", "8d", 0.1715, 0.0582, 0.5844], ["Ge", "4c", 0.375, 0.25, 0.8457]], "relaxed_in": "r²SCAN", "starting_structure": "a calculated one from the Alexandria database"}, "ground_state": {"method": "r²SCAN", "program": "our DFT code", "energy_above_hull_meV_per_atom": 39, "magnetic_order": "none"}, "notes_on_the_results": {"notes": ["Within 1.5 eV of the Fermi level the density of states, per eV and atom and averaged over about 0.1 eV, is highest (2.65) at −1.45 eV. It stays above half of that from −2.88 to −1.02 eV, which reaches beyond those 1.5 eV. Within 1.5 eV of the Fermi level it is lowest (0.32) at +1.35 eV."]}, "run_times": {"this_property": ["Our DFT code, r²SCAN single point with density of states (16 atoms, 210 k-points, 1,080-point k-mesh for the density of states): 30 s on 16 vCPUs (AMD EPYC)."]}}